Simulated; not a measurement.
{"formula": "Rb3Pr3P4S16", "space_group": "P-1", "property": "point defect", "of": {"defect": "Pr vacancy", "site": ["Pr", "2i", 0.2462, 0.4685, 0.9978]}, "method": {"name": "HSE06 supercell at one k-point, with the atoms held where r²SCAN+rVV10 left them after a search in PBEsol, and corrected for its size", "program": "VASP 6.6.1, with our DFT code for the band gap and the permittivities, and pydefect 0.10.1 for the correction", "known_error": "This sort of defect wasn't checked systematically, but donors' levels deeper than 0.1 eV were 0.3 eV from measured ones on average, and anion vacancies' 0.5 eV; it binds localised holes less deeply than our study in r²SCAN, by up to 2 eV in the widest gaps."}, "notes": ["Charges from +3 to −3 were calculated, in a supercell of 104 atoms whose images lie 12.8 Å apart. There, at one mean-value k-point, away from Γ, VASP relaxed 71 defect structures with PBEsol, and then, with r²SCAN+rVV10, the best at each charge that the defect held. A relaxation stops, often at its first step in the second functional, once it is predicted to gain under 4 meV more in the first or 8 meV in the second, and that gain is counted. One that runs out of steps may have up to 50 meV left. The size correction (after Kumagai and Oba) uses a static permittivity of 6.2 to 9.6 by axis. Of three sites it is on the one that is lowest at a charge of −3, by 0.10 and 0.48 eV in PBEsol. Its other charges were started only there, and on another site its levels may differ.", "At a charge of −1 or above, the vacancy's holes can bond the anions around it in many ways. So further starting structures brought those anions together, or moved one towards the empty site. The most promising new structures, if any, were also relaxed in r²SCAN+rVV10, and count where it finds them clearly lower. A still lower one isn't ruled out.", "Only the nearest neighbours are listed, so longer bonds may be left out.", "The remaining notes are on the crystal's structure and ground state.", "Pr is calculated as trivalent, with its 4f electrons held in the core, so their moment and levels are left out. Its PAW file is pslibrary's, regenerated with an added f projector that was set by agreement with VASP.", "The gap in r²SCAN+rVV10 is usually too narrow, but the 4f levels that are left out, above all Pr's and Tb's, can really lie inside a wide gap, and make the real one narrower still."], "caution": "Some of these results are doubtful; see the notes after them.", "structure": {"cell": {"a": 9.267, "b": 10.505, "c": 14.499, "alpha": 83.52, "beta": 87.93, "gamma": 80.34}, "sites": [["Rb", "2i", 0.1105, 0.1901, 0.2537], ["Rb", "2i", 0.231, 0.4207, 0.6492], ["Rb", "2i", 0.2934, 0.9181, 0.923], ["Pr", "2i", 0.2462, 0.4685, 0.9978], ["Pr", "2i", 0.2571, 0.7193, 0.2644], ["Pr", "2i", 0.2681, 0.9836, 0.5254], ["P", "2i", 0.0329, 0.2791, 0.9021], ["P", "2i", 0.0528, 0.7465, 0.489], ["P", "2i", 0.4944, 0.4281, 0.1848], ["P", "2i", 0.4928, 0.0647, 0.6853], ["S", "2i", 0.0011, 0.6839, 0.9612], ["S", "2i", 0.0589, 0.9133, 0.3959], ["S", "2i", 0.0581, 0.876, 0.1244], ["S", "2i", 0.0752, 0.5581, 0.1751], ["S", "2i", 0.1279, 0.5891, 0.4228], ["S", "2i", 0.1569, 0.2522, 0.4667], ["S", "2i", 0.1799, 0.747, 0.6011], ["S", "2i", 0.252, 0.2593, 0.883], ["S", "2i", 0.2732, 0.0803, 0.7038], ["S", "2i", 0.2862, 0.6311, 0.8281], ["S", "2i", 0.3957, 0.9414, 0.1949], ["S", "2i", 0.3943, 0.2885, 0.1389], ["S", "2i", 0.43, 0.4662, 0.314], ["S", "2i", 0.4436, 0.6016, 0.0959], ["S", "2i", 0.4476, 0.1016, 0.3789], ["S", "2i", 0.4511, 0.7852, 0.4058]], "relaxed_in": "r²SCAN+rVV10", "starting_structure": "a measured one from the Crystallography Open Database"}, "values": {"host_band_gap_eV": 3.27, "stable_charges": null, "transition_levels": [{"charges": "+3/+1", "above_valence_band_eV": null, "below_conduction_band_eV": null}, {"charges": "+1/-1", "above_valence_band_eV": 1.15, "below_conduction_band_eV": 2.12}, {"charges": "-1/-3", "above_valence_band_eV": 1.94, "below_conduction_band_eV": 1.33}]}, "ground_state": {"method": "r²SCAN+rVV10", "program": "our DFT code", "energy_above_hull_meV_per_atom": 0, "magnetic_order_without_4f_moments": "none"}, "notes_on_the_results": {"notes": ["VASP then ran HSE06 on seven of the defect's structures and on the perfect cell, with the atoms held. Those are the states that were stable in r²SCAN or might become so, and the hybrid hasn't tested any other charge. The valence-band top is the perfect cell's highest level, moved by r²SCAN's step from its k-point to the true top, and the gap of 3.3 eV is HSE06's by our DFT code. The 4f electrons of Pr are held in the core, so any band edge, level or trapping that they would bring is left out.", "As the Fermi level rises through the gap, the defect's charge seems to go from +3 to +1, then −1, then −3. (+3/+1) isn't settled: at a charge of +2, its electron might trap itself in so polar a crystal, and no distortion that would trap it was calculated. Whatever that state's energy, the charges +3 and +1 cross 0.29 eV above the valence-band top and 2.98 eV below the conduction-band bottom. The charge of +1 may not be stable at all, since the state at a charge of +2 may lie lower. (+1/−1) lies 1.15 eV above the valence-band top and 2.12 eV below the conduction-band bottom. It takes more than one electron at once (negative U), and there the charge 0 lies 0.42 eV higher. (−1/−3) lies 1.94 eV above the valence-band top and 1.33 eV below the conduction-band bottom. It takes more than one electron at once (negative U), and there the charge −2 lies 0.42 eV higher.", "Counting from the valence-band top, the study from r²SCAN+rVV10's energies, in the same gap, has (+3/+1) unsettled at 0.26 eV; (+1/−1) at 1.05 eV; (−1/−2) at 1.78 eV; (−2/−3) at 1.91 eV. That study's energy at a charge of −2 isn't plain r²SCAN's, whose self-interaction tends to spread a carrier. The trapped hole's energy is taken from its orbital, as calculated in the same structure without that carrier.", "At a charge of −3, its 8 nearest S (at first 2.85 to 3.14 Å away) move by up to 0.7 Å outwards and 0.3 Å inwards, and its nearest P (at first 3.45 Å away) moves about 0.05 Å outwards. At a charge of −1, one S atom nearby moves 1.7 Å towards the site, and then has 1 S at 2.04 Å and 1 P at 2.18 Å, while one other S atom moves 1.1 Å towards the site. At a charge of +1, one S atom nearby moves 1.7 Å towards the site, and then has 1 S at 2.03 Å and 1 P at 2.18 Å, while one other S atom moves 1.4 Å towards the site, and 4 atoms have between them formed 2 S–S bonds of 2.03 to 2.11 Å. At a charge of +3, one S atom nearby moves 1.9 Å, and then has 1 S at 2.05 Å and 1 P at 2.19 Å, while 5 other S atoms move 1.0 to 1.8 Å, and 6 atoms have between them formed 3 S–S bonds of 2.03 to 2.12 Å.", "With self-interaction taken out, the study in r²SCAN traps a hole 1.91 eV from the valence-band top, at a charge of −2. Methods can differ by half an eV or more on such a carrier, even on one structure.", "The study in r²SCAN has these doubts, which the hybrid hasn't tested. With the Fermi level at the conduction-band bottom, Rb on Pr's site and a distant vacancy of Rb together cost 0.8 eV less, so there this vacancy may turn into such a pair.", "HSE06 often makes so wide a gap too narrow, by a few tenths of an eV or, in the widest, by over 2 eV, so levels may lie further from one edge or both than is given, and one just inside the true gap may be missed."]}, "run_times": {"this_property": ["Our DFT code, r²SCAN single point, 2 runs (52 atoms): 21 s (8 k-points) and 33 s (32 k-points) on 16 vCPUs (Intel Xeon).", "Our DFT code, r²SCAN single point with band energies, 4 runs (52 atoms): from 17 s (18 k-points, bands at 4 k-points) to 90 s (8 k-points, bands at 41 k-points) on 16 vCPUs (Intel Xeon), summing to 3.5 min.", "Our DFT code, HSE06 single point with band energies (52 atoms, 4 k-points, bands at 3 k-points): 13 min on 32 vCPUs (Intel Xeon).", "Our DFT code, r²SCAN DFPT Γ-point phonons, permittivity and Born charges with their ground state (52 atoms, 12 k-points, 16-point k-mesh for the field's response in a reduced basis): 2.4 h on 16 vCPUs (AMD EPYC).", "pydefect, finite-size charge corrections, 95 runs: 2 to 12 s each on 4 vCPUs, summing to 4.5 min.", "Its runs, timed or not, include those on the perfect crystal, and the semilocal search for the defect's structures."]}}